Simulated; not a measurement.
{"property": "adsorption energy", "adsorbate": "BuNH2", "adsorbate_name": "butylamine", "adsorbate_formula": "C4H11N", "surface": "Mo(110), with half a layer of O in threefold hollows (2×1)", "series": ["Adsorption of ammonia and the primary amines, RNH2, on Mo(110), with half a layer of O in threefold hollows (2×1), changing the group R", "Adsorption of butyl compounds, BuX, on Mo(110), with half a layer of O in threefold hollows (2×1), changing the head group X", "Adsorption of BuNH2 on metals with adsorbed O, changing the metal, with its usual cover of O", "Adsorption of BuNH2 on the metals, nitrides and oxides that meet in selective deposition, changing the surface"], "definition": "The energy of the slab with one adsorbate, less those of the relaxed clean slab and the free adsorbate, so that a negative one means binding. It has no zero-point, thermal or spin–orbit term.", "method": "Plane-wave PAW DFT, with a dipole correction and Gaussian smearing of 0.2 eV, extrapolated to none. r²SCAN+rVV10 relaxed the slabs at a cutoff of 570 eV with a Γ-centred 3×3 mesh. rev-vdW-DF2 and vdW-DF2 each relaxed the lowest structure and its references again, with no search of its own (so a looser form may be lower in it) and with the slab scaled to its own lattice, at 510 eV (570 for vdW-DF2). The free adsorbate is in a box, at Γ with 0.01 eV of smearing, relaxed from a conformer that the learned potential OrbMol chose. The DFT code's cutoffs are the middle of a smooth edge, and its single points have its search for lower electronic states. The slab's runs have no spin.", "slab": "The slab was cut from the bulk crystal, with 4 atomic layers. The lowest 2 are held at the bulk's places. Its cell has 64 Mo and 8 O, and one adsorbate on one side, which is 0.89 per nm².", "search": "The learned potential PET-MAD with D3 and another learned potential proposed poses from 240 starts and 48 further moves. DFT took a few steps in 10 trials, and went on to relax 4. The search was for the whole molecule, and didn't look for its reactions, whose products may lie much lower. Starts were put in contact, so a barrier may lie between the gas and a structure here.", "known_errors": "This sort of face wasn't checked against measurements. On others r²SCAN+rVV10 mostly bound small adsorbates too strongly, with mean errors of 23% for atoms, radicals and CO on bare metals, 31% for other molecules there and 41% on bare conducting compounds. Against the RPA on its own structures, on Cu, Ru, Mo and TiN, r²SCAN+rVV10 bound molecules more strongly by 0.42 eV on average (44%, in 38 cases), and atoms and radicals by 0.45 eV (12%, in 17). rev-vdW-DF2 did so by 21% and 13%. In 70 random cases, two searches that were at least as thorough as this one differed by over 0.05 eV in five (by up to 1.2 eV, or about 50%), and in a sixth only one of them found a minimum with the molecule whole. So a lower structure is missed in a few per cent or more. In 25 cases, 1.3 to 2 times the area moved the energy by 0.02 eV on average (1%), and 0.19 at most. On ten metallic faces two more held layers moved CO's and O's energies by 0.06 eV on average (2%), and by 0.13 at most.", "notes": ["The pattern of O is borrowed from W(110)."], "adsorption_energy_eV": {"r²SCAN+rVV10": -1.6, "rev-vdW-DF2": -1.46, "vdW-DF2": -1.2}, "agreement": "The 3 functionals agree on the sign. They span 0.40 eV, or 25% of r²SCAN+rVV10's value.", "log10_of_the_desorption_rate_per_s": {"about": "Only an estimate, which takes the binding energy for the barrier. Its prefactor of 1e16 per second is assumed, and could be off by two or three powers of ten. Each 0.1 eV of error in the energy is about another, and r²SCAN+rVV10 mostly binds too strongly, so the true rate is probably higher, and may lie outside the range. A reaction may come first.", "150 °C": {"r²SCAN+rVV10": -3, "range_over_the_functionals": [-3, 2]}, "300 °C": {"r²SCAN+rVV10": 2, "range_over_the_functionals": [2, 5]}}, "in_r²SCAN+rVV10": {"geometry": {"about": "A bond here is a distance within 0.4 Å of the sum of two covalent radii, or 0.3 Å with H.", "binding": "Its N is bonded to 1 Mo of the surface.", "bonds_to_the_surface": {"adsorbate N (which had bonds to 1 C and 2 H) to surface Mo (which had 1 O among its neighbours)": {"ang": [2.34], "bond_index_ICOBI": [0.33]}}, "height_of_its_lowest_N_over_the_outermost_O_ang": 1.26, "its_most_changed_bonds_free_and_adsorbed_ang": {"C–N": [[1.461, 1.491]], "C–C": [[1.526, 1.51], [1.524, 1.521], [1.523, 1.522]], "C–H": [[1.097, 1.108], [1.095, 1.089], [1.092, 1.096], [1.095, 1.096]]}, "angles_free_and_adsorbed_deg": {"at its bonded N": [[106.0, 109.8, 109.9], [106.2, 107.9, 109.7]]}, "largest_move_in_the_slab_but_for_H_ang": {"Mo": 0.18}, "shortest_distance_to_its_periodic_images_ang": 5.01}, "parts_of_the_energy_eV": {"straining_the_slab": 0.24, "straining_the_adsorbate": 0.06, "between_its_periodic_images_without_the_slab": 0.0, "joining_the_two_in_those_shapes": -1.9}, "rVV10's_term_within_the_whole_eV": -0.52, "bader_charges_e": {"net_on_the_adsorbate's_atoms": 0.12, "at_its_closest_bonds_before_and_after": {"adsorbate N (which had bonds to 1 C and 2 H)": [-1.04, -1.09], "surface Mo (which had 1 O among its neighbours)": [0.37, 0.55]}}, "dipole_of_the_free_adsorbate_debye": 1.37, "work_function_clean_and_covered_eV": [5.17, 4.1], "d_band_centre_of_the_clean_site_from_the_fermi_level_eV": {"Mo": -0.37}, "other_relaxed_structures": [{"binding": "Its N is bonded to 1 Mo of the surface.", "closest_bonds": ["adsorbate N (which had bonds to 1 C and 2 H) to surface Mo (which had 1 O among its neighbours), 2.35 Å"], "energy_from_the_same_zero_eV": -1.57}], "structure": {"about": "In Å, from the slab's nearest atom, with z along the outward normal.", "cell_ang": [[10.891, 0.0, 0.0], [-3.63, 10.268, 0.0], [0.0, 0.0, 29.0]], "adsorbate": ["C -4.19 3.01 2.77", "C -3.01 2.06 2.96", "C -3.13 0.81 2.09", "C -1.92 -0.09 2.19", "N -1.99 -1.23 1.24", "H -4.22 3.37 1.74", "H -5.14 2.51 2.96", "H -4.11 3.88 3.42", "H -2.08 2.57 2.72", "H -2.94 1.76 4.02", "H -3.25 1.14 1.04", "H -4.06 0.27 2.32", "H -1.02 0.47 1.96", "H -1.83 -0.48 3.21", "H -1.20 -1.85 1.44", "H -2.83 -1.78 1.41"], "nearest_atoms_of_the_slab": ["O 0.00 0.00 0.00", "Mo -1.57 -0.94 -1.04", "O -4.63 -2.63 -0.01", "Mo -2.44 1.67 -1.23", "O 0.77 -2.63 -0.01", "O -5.56 -0.07 -0.04", "O -1.02 2.50 -0.04", "Mo -5.05 1.56 -1.16", "O -6.47 2.50 -0.03", "Mo -4.16 -1.01 -1.18", "Mo -0.64 -3.47 -1.23", "Mo -3.24 -3.59 -1.16", "Mo -3.35 4.24 -1.21", "O -1.95 5.07 -0.02", "Mo -5.95 4.13 -1.15", "Mo 0.41 1.57 -1.18", "Mo 1.31 -1.00 -1.16", "O -3.76 -5.21 -0.03"]}}, "as_the_other_functionals_relaxed_it": {"rev-vdW-DF2": {"lattice_longer_by_percent": 0.1, "bond_from_its_N_to_Mo_ang": 2.34}, "vdW-DF2": {"lattice_longer_by_percent": 2.7, "bond_from_its_N_to_Mo_ang": 2.44}}, "orbital_levels_from_the_vacuum_eV": {"about": "An empty level within 1.2 eV of the vacuum is left out.", "r²SCAN+rVV10": {"free_adsorbate": {"highest_filled": -5.62}}}, "runs_below": "They are those on the slab with its adsorbate, and any that ran out of memory. The references' had like inputs, and are left out with their warnings. The first steps were stopped after six on purpose, which the DFT code can call a failure.", "run_times": ["relaxations with a learned potential, and not DFT (88 atoms): 45 s on one shared H100.", "search for poses with the learned potential PET-MAD-S 1.6.0 and D3 (88 atoms): 1,019 s on 16 vCPUs (AMD EPYC).", "r²SCAN+rVV10 first steps from several poses in the DFT code, 3 runs (88 atoms): 1,837 to 2,342 s each on 8 vCPUs (AMD EPYC, Intel Xeon).", "r²SCAN+rVV10 relaxation, 4 runs (88 atoms): 382 to 562 s each on 8 vCPUs (AMD EPYC, Intel Xeon).", "r²SCAN+rVV10 single point, 4 runs (88 atoms): 177 to 310 s each on 16 vCPUs (AMD EPYC).", "run in the DFT code that needed more memory, 2 runs: 131 to 353 s each on 8 vCPUs (AMD EPYC).", "rev-vdW-DF2 relaxation (88 atoms): 547 s on 8 vCPUs (AMD EPYC).", "rev-vdW-DF2 single point (88 atoms): 71 s on 16 vCPUs (AMD EPYC).", "vdW-DF2 relaxation (88 atoms): 257 s on 16 vCPUs (AMD EPYC).", "vdW-DF2 single point (88 atoms): 77 s on 16 vCPUs (AMD EPYC)."]}